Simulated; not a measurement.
{"material": "amorphous SiO₂/largely crystalline HfO₂ with an oxide layer of 75% Ta and 25% V", "family": "dipole layers between amorphous silica and largely crystalline hafnia", "design": {"dopant": "Ta", "codopant": "V", "share": 25}, "added_cations_1e14_per_cm2": {"Ta": 5.44, "V": 1.81}, "method": "Learned potentials made this structure. NEP89 quenched the two films, and PET-MAD relaxed them, and then, with every mass set to 25 u, melted the middle of the stack at 5000 K, held it at 3200 K for 4.5 ps, cooled it to 1400 K in 9 ps and then to 100 K, and relaxed it. r²SCAN at 500 eV (PAW, Γ point, dipole correction) then relaxed it for up to 12 steps, towards 0.12 eV/Å. Atoms tagged 0 stayed where the potentials put them, and those tagged 2 moved as one body. The undoped stacks' and crystalline oxides' values were calculated beforehand in the DFT code, with the same PAW files. A threshold shift is the vacuum step of a blank, which is the same stack with a layer of HfO₂, less this stack's.", "check_against_measurements": "This method missed its check: for six elements, differences between mean shifts were 0.32 V off, where 0.25 was allowed and predicting no change gives 0.44. That supports a large change's direction, and not its size. The other quantities are unchecked. No measured shift was compared for V.", "limits": "There is no silicon channel, gate metal or fixed charge, and the layer was put at the interface by hand. The potentials have no explicit long-range electrostatics. PET-MAD's energies favour large dipoles more than r²SCAN's do, so it probably exaggerates differences between layers. The slab's free faces can set its gap. The melt's height is fixed by an assumed volume for each oxide, which the added thickness mostly repeats.", "note": "This is one small glass. Its step scatters from glass to glass by 0.6 to 1.2 V, depending on the layer, so only the mean of many is a prediction. A state's shares are as the DFT code divides it among the atoms, and another division would give other shares.", "zero_of_the_shifts": "The blank only adds HfO₂ to HfO₂, which should shift nothing, yet its vacuum step lies 0.26 ± 0.05 V from that of the stack with no layer, for an unknown cause. So the zero of these shifts is unsure by about that much, and those from the blank were mostly more negative than the measured ones. This layer's mean shift is negative from the blank and positive from the stack with no layer, so the calculation doesn't show which way it moves a threshold.", "threshold_shift_of_all_cells_V": {"mean": -0.199, "standard_error": 0.051, "cells": 126, "mean_from_the_stack_with_no_layer": 0.058}, "r2SCAN": {"vacuum_step_hafnia_less_silica_eV": -2.146, "slab_gap_eV": 3.016, "highest_filled_state_shares": {"Si": 0.03, "O": 0.95, "Hf": 0.01, "Ta": 0.01, "V": 0.0}, "lowest_empty_state_shares": {"Si": 0.0, "O": 0.27, "Hf": 0.01, "Ta": 0.09, "V": 0.64}, "threshold_shift_V": 0.728, "largest_force_left_eV_per_angstrom": 0.082, "dopants": {"Ta": {"effective_coordination_number": 4.9, "oxygen_bond_angstrom": 1.932, "share_of_its_oxygens_on_Si": 0.15, "share_of_its_oxygens_on_Hf": 0.59}, "V": {"effective_coordination_number": 3.3, "oxygen_bond_angstrom": 1.688, "share_of_its_oxygens_on_Si": 0.0, "share_of_its_oxygens_on_Hf": 0.25}}, "Si_O_Si_bridges": 45, "oxygens_on_one_Si": 6, "O_O_bonds": 0}, "structure_from_the_learned_potentials": {"cell_angstrom": [10.5, 10.5, 30.0], "elements": "Si O O Si Si Si Si O O Si Si O Si O O O O O O Si O O Si O O O O Si O Si O Si O O O O O O Si O O O Si O Si O Si Si O Si O Si Si O O Si O O O O O O O Si O Si O O O O O O O O O Hf Hf Hf O O O Hf O Hf O Hf O Hf Hf Hf O O O Hf O O Hf Hf O O Hf Hf O O O Hf O O Hf O O Hf O O O O O Hf Hf O O Hf O O Hf O O Hf Hf O O O O O O O O O O O Hf O O O O O O O O O Ta O O O Ta Ta O V O O O O Ta Ta O O O O Ta O O V", "tags": "0001100000110101011101100110010111110111010011111000110111100100101010101212122222122221221121121121212111221112112121221122122221112112112111221111111111111111111111111111", "positions_angstrom": [[0.76, 0.581, 6.014], [4.452, 4.374, 8.18], [8.65, 3.185, 6.903], [3.572, 3.392, 12.232], [9.41, 4.228, 10.693], [4.683, 7.5, 6.714], [5.706, 1.906, 6.107], [0.191, 9.733, 6.721], [2.17, 0.05, 5.362], [8.631, 1.666, 6.314], [6.182, 7.025, 10.718], [4.573, 7.114, 10.462], [9.533, 9.768, 7.864], [0.79, 6.007, 12.691], [4.379, 6.017, 6.101], [0.146, 3.724, 11.623], [1.183, 1.844, 6.94], [1.73, 10.416, 11.134], [9.247, 7.254, 13.583], [7.776, 2.006, 11.917], [5.341, 3.475, 5.842], [5.75, 10.135, 9.379], [6.315, 4.575, 12.878], [3.704, 10.429, 7.617], [3.813, 7.754, 8.07], [4.386, 9.988, 11.599], [9.137, 5.77, 11.271], [9.352, 4.511, 7.507], [2.787, 3.875, 6.203], [0.802, 4.402, 12.973], [4.206, 8.718, 5.723], [9.96, 0.657, 13.771], [10.368, 9.778, 9.293], [3.633, 5.616, 16.565], [8.919, 1.109, 12.64], [6.707, 0.865, 11.444], [7.197, 1.58, 5.564], [6.299, 9.577, 13.849], [3.226, 4.333, 9.272], [6.409, 5.736, 11.718], [8.646, 0.603, 7.557], [3.753, 3.874, 10.701], [1.56, 3.396, 7.151], [2.054, 3.38, 8.696], [3.28, 7.255, 9.492], [2.35, 4.014, 13.029], [9.998, 6.854, 12.193], [3.233, 0.577, 11.208], [2.106, 8.269, 9.876], [7.62, 7.162, 7.862], [9.89, 1.242, 5.321], [4.726, 0.668, 8.647], [5.914, 9.99, 11.009], [3.375, 1.79, 12.262], [8.622, 8.436, 7.859], [0.888, 9.175, 10.428], [7.047, 6.797, 9.353], [3.728, 1.235, 9.785], [4.828, 4.01, 13.009], [9.582, 4.357, 9.103], [0.354, 4.46, 6.872], [10.475, 8.204, 11.389], [4.675, 0.869, 5.387], [4.265, 4.461, 6.556], [8.354, 2.963, 10.732], [3.661, 10.243, 5.992], [2.578, 5.807, 9.389], [8.454, 5.859, 7.278], [5.117, 10.379, 16.159], [5.608, 1.663, 7.724], [7.19, 3.199, 12.862], [6.298, 7.531, 6.975], [4.654, 5.143, 21.028], [6.427, 1.669, 24.677], [2.505, 3.277, 16.177], [4.989, 1.668, 23.151], [6.053, 1.481, 18.99], [10.244, 5.163, 23.147], [6.101, 10.417, 22.864], [8.872, 5.162, 24.615], [3.575, 6.923, 22.671], [10.239, 1.667, 23.148], [7.689, 1.441, 17.513], [4.987, 8.669, 23.157], [3.573, 10.421, 22.668], [7.574, 10.416, 24.249], [8.834, 3.408, 22.663], [3.267, 6.99, 20.536], [7.577, 6.916, 24.249], [7.578, 3.413, 24.247], [2.107, 8.75, 20.669], [1.058, 7.245, 15.389], [3.616, 8.673, 24.629], [0.6, 8.729, 19.161], [0.121, 1.713, 17.299], [8.827, 6.918, 22.664], [3.285, 10.446, 20.533], [8.48, 10.366, 20.614], [1.175, 8.668, 24.676], [10.31, 9.067, 17.015], [2.324, 6.918, 24.253], [8.384, 3.379, 20.583], [6.11, 3.416, 22.856], [6.787, 3.364, 19.226], [0.887, 1.365, 13.687], [3.35, 3.456, 20.459], [0.861, 3.415, 22.856], [6.433, 5.164, 24.677], [0.659, 1.745, 19.335], [5.922, 7.749, 15.89], [2.047, 7.236, 18.747], [2.326, 3.416, 24.25], [4.706, 1.726, 20.725], [4.65, 8.681, 21.092], [0.854, 6.918, 22.863], [7.091, 10.154, 19.04], [0.852, 10.419, 22.862], [8.607, 6.897, 20.578], [2.322, 10.419, 24.253], [8.868, 8.668, 24.619], [4.686, 6.975, 19.132], [5.981, 8.557, 19.56], [3.617, 1.668, 24.625], [3.582, 3.414, 22.667], [0.915, 2.337, 15.425], [6.102, 6.919, 22.865], [1.181, 5.165, 24.676], [10.238, 8.668, 23.149], [4.993, 5.165, 23.152], [2.178, 1.644, 20.748], [3.057, 8.597, 16.819], [9.962, 8.734, 20.901], [8.824, 10.418, 22.662], [2.085, 5.291, 20.556], [0.969, 5.419, 17.438], [6.428, 8.667, 24.679], [4.236, 1.783, 17.806], [4.566, 10.082, 18.956], [1.175, 1.671, 24.677], [7.4, 1.552, 20.713], [5.983, 5.275, 19.298], [9.935, 1.674, 20.981], [3.621, 5.167, 24.621], [8.867, 1.662, 24.622], [5.141, 3.361, 15.907], [1.777, 3.419, 19.065], [8.062, 9.581, 15.936], [8.688, 6.826, 16.135], [2.261, 0.72, 15.975], [6.595, 8.522, 11.281], [2.284, 6.784, 16.844], [9.77, 0.014, 18.989], [7.429, 5.201, 20.798], [7.227, 7.025, 19.049], [9.115, 0.435, 17.026], [6.966, 6.199, 15.877], [1.951, 10.498, 18.751], [6.348, 9.43, 15.418], [9.804, 3.568, 19.112], [6.755, 5.327, 14.256], [9.448, 1.249, 15.246], [4.304, 4.122, 18.752], [9.907, 8.101, 15.252], [3.405, 10.478, 17.136], [7.411, 8.618, 21.023], [6.503, 5.19, 17.283], [0.186, 3.925, 14.386], [9.954, 5.184, 21.015], [0.586, 5.059, 19.261], [10.148, 9.583, 14.084], [10.077, 6.871, 19.145], [3.978, 3.588, 16.939]]}, "structure_after_r2SCAN": {"cell_angstrom": [10.5, 10.5, 30.0], "elements": "Si O O Si Si Si Si O O Si Si O Si O O O O O O Si O O Si O O O O Si O Si O Si O O O O O O Si O O O Si O Si O Si Si O Si O Si Si O O Si O O O O O O O Si O Si O O O O O O O O O Hf Hf Hf O O O Hf O Hf O Hf O Hf Hf Hf O O O Hf O O Hf Hf O O Hf Hf O O O Hf O O Hf O O Hf O O O O O Hf Hf O O Hf O O Hf O O Hf Hf O O O O O O O O O O O Hf O O O O O O O O O Ta O O O Ta Ta O V O O O O Ta Ta O O O O Ta O O V", "tags": "0001100000110101011101100110010111110111010011111000110111100100101010101212122222122221221121121121212111221112112121221122122221112112112111221111111111111111111111111111", "positions_angstrom": [[0.76, 0.581, 6.014], [4.452, 4.374, 8.18], [8.65, 3.185, 6.903], [3.483, 3.49, 12.241], [9.296, 4.386, 10.674], [4.683, 7.5, 6.714], [5.706, 1.906, 6.107], [0.191, 9.733, 6.721], [2.17, 0.05, 5.362], [8.631, 1.666, 6.314], [6.15, 7.098, 10.715], [4.542, 7.177, 10.475], [9.533, 9.768, 7.864], [0.78, 6.168, 12.589], [4.379, 6.017, 6.101], [-0.01, 3.855, 11.631], [1.183, 1.844, 6.94], [1.733, 10.516, 11.114], [9.225, 7.432, 13.541], [7.598, 2.168, 11.827], [5.341, 3.475, 5.842], [5.704, 10.089, 9.367], [6.187, 4.681, 12.884], [3.704, 10.429, 7.617], [3.813, 7.754, 8.07], [4.359, 10.055, 11.614], [9.096, 5.957, 11.213], [9.352, 4.511, 7.507], [2.787, 3.875, 6.203], [0.698, 4.578, 12.915], [4.206, 8.718, 5.723], [9.764, 0.955, 13.704], [10.378, 9.838, 9.272], [3.39, 6.074, 16.542], [8.798, 1.325, 12.5], [6.619, 0.982, 11.297], [7.197, 1.58, 5.564], [6.168, 10.374, 13.767], [3.21, 4.36, 9.257], [6.371, 5.813, 11.716], [8.646, 0.603, 7.557], [3.703, 3.931, 10.708], [1.56, 3.396, 7.151], [2.054, 3.38, 8.696], [3.258, 7.29, 9.489], [2.2, 4.045, 13.004], [9.974, 7.019, 12.146], [3.235, 0.667, 11.211], [2.099, 8.321, 9.889], [7.62, 7.162, 7.862], [9.89, 1.242, 5.321], [4.726, 0.668, 8.647], [5.875, 10.044, 10.997], [3.371, 1.877, 12.278], [8.622, 8.436, 7.859], [0.905, 9.275, 10.408], [7.029, 6.852, 9.362], [3.759, 1.289, 9.785], [4.663, 4.232, 13.038], [9.582, 4.357, 9.103], [0.354, 4.46, 6.872], [10.459, 8.376, 11.391], [4.675, 0.869, 5.387], [4.265, 4.461, 6.556], [8.136, 3.226, 10.719], [3.661, 10.243, 5.992], [2.561, 5.839, 9.371], [8.454, 5.859, 7.278], [4.903, 10.73, 16.164], [5.608, 1.663, 7.724], [6.957, 3.25, 12.857], [6.298, 7.531, 6.975], [4.284, 5.683, 20.951], [6.028, 2.219, 24.602], [2.217, 3.739, 16.157], [4.589, 2.218, 23.076], [5.754, 2.045, 18.898], [9.845, 5.713, 23.072], [5.702, 10.966, 22.79], [8.472, 5.712, 24.54], [3.176, 7.473, 22.597], [9.84, 2.217, 23.074], [7.421, 1.932, 17.424], [4.587, 9.219, 23.082], [3.174, 10.971, 22.594], [7.175, 10.966, 24.174], [8.434, 3.957, 22.589], [2.913, 7.546, 20.463], [7.178, 7.465, 24.175], [7.178, 3.962, 24.172], [1.731, 9.296, 20.635], [0.93, 7.655, 15.296], [3.216, 9.223, 24.554], [0.266, 9.245, 19.084], [-0.166, 2.168, 17.211], [8.428, 7.467, 22.59], [2.92, 10.977, 20.465], [8.126, 10.91, 20.535], [0.776, 9.218, 24.602], [10.043, 9.477, 16.926], [1.925, 7.467, 24.179], [8.048, 3.92, 20.495], [5.711, 3.966, 22.781], [6.514, 3.914, 19.089], [0.698, 1.636, 13.656], [3.004, 3.975, 20.393], [0.461, 3.965, 22.781], [6.033, 5.713, 24.602], [0.323, 2.255, 19.246], [5.738, 8.107, 15.326], [1.763, 7.848, 18.678], [1.927, 3.965, 24.176], [4.343, 2.277, 20.651], [4.279, 9.217, 21.021], [0.454, 7.467, 22.788], [6.743, 10.7, 18.991], [0.452, 10.968, 22.788], [8.258, 7.442, 20.501], [1.923, 10.968, 24.178], [8.468, 9.217, 24.545], [4.35, 7.503, 19.073], [5.645, 9.096, 19.512], [3.218, 2.218, 24.551], [3.183, 3.964, 22.593], [0.698, 2.677, 15.37], [5.703, 7.468, 22.791], [0.781, 5.715, 24.602], [9.839, 9.218, 23.074], [4.594, 5.715, 23.078], [1.804, 2.158, 20.685], [2.859, 9.068, 16.755], [9.586, 9.275, 20.826], [8.424, 10.968, 22.588], [1.722, 5.845, 20.464], [0.709, 5.982, 17.422], [6.028, 9.216, 24.605], [3.991, 2.269, 17.707], [4.226, 10.595, 18.918], [0.775, 2.221, 24.603], [7.04, 2.107, 20.64], [5.642, 5.81, 19.222], [9.566, 2.2, 20.889], [3.221, 5.716, 24.547], [8.468, 2.212, 24.547], [4.852, 3.853, 15.823], [1.442, 3.927, 19.01], [7.709, 10.014, 15.972], [8.433, 7.232, 16.061], [2.078, 1.177, 15.904], [6.559, 8.586, 11.33], [2.077, 7.283, 16.814], [9.437, 0.505, 18.898], [7.07, 5.737, 20.717], [6.896, 7.576, 18.985], [8.81, 0.877, 16.936], [6.736, 6.572, 15.7], [1.644, 11.014, 18.668], [6.097, 9.871, 15.263], [9.469, 4.076, 19.015], [6.699, 5.426, 14.245], [9.201, 1.597, 15.138], [4.001, 4.583, 18.707], [9.736, 8.397, 15.185], [3.186, 10.94, 17.101], [7.046, 9.162, 20.972], [6.118, 5.809, 17.2], [0.014, 4.258, 14.338], [9.578, 5.693, 20.94], [0.242, 5.56, 19.2], [9.86, 9.879, 14.038], [9.765, 7.387, 19.105], [3.696, 4.111, 16.861]]}, "run_times": ["melt and quench of 2 cells with the learned potential PET-MAD, 64 runs (172 atoms): 2,149 to 5,078 s each on 4 vCPUs (AMD EPYC, Intel Xeon).", "r²SCAN relaxation, 128 runs (172 atoms): 144 to 738 s each on 16 vCPUs (AMD EPYC, Intel Xeon).", "HSE06 single point, 4 runs (172 atoms): 580 to 1,245 s each on 16 vCPUs (AMD EPYC, Intel Xeon)."]}